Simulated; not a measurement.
{"formula": "BS2F3", "space_group": "C2/c", "property": "spin–orbit splittings at the band edges", "method": {"name": "r²SCAN with spin–orbit coupling", "program": "dft", "known_error": "In our tests on 11 semiconductors with no atom heavier than tellurium, r²SCAN's split-off energies were typically 5% under the measured ones (in Carrier and Wei, arXiv:cond-mat/0403409), while its gaps are usually too narrow, and its spin splittings have had only one test against measurement (Sakano et al., arXiv:1205.3005)."}, "notes": ["The bands, and so the gap, were made self-consistent with spin–orbit coupling, with no atom moved.", "The crystal has an inversion, which with time reversal keeps every level twofold, so no band's spins are split.", "Coordinates of k are in the reciprocal axes of the conventional cell.", "The remaining notes are on the crystal's structure and ground state.", "The gap of a halide in r²SCAN+rVV10 is typically 25 to 35% too narrow, by our tests."], "caution": "The crystal's structure or ground state is in some doubt; see the notes after the results.", "values": {"r²SCAN_gap_without_the_coupling_eV": 2.56, "r²SCAN_gap_with_the_coupling_eV": 2.56, "valence_top_at": "zone-boundary point k = (0, 1, 0)", "conduction_bottom_at": "zone-boundary point k = (0, 1, 0)", "valence_spin_splitting_meV": 0, "valence_spin_splitting_coefficient_α_eV_Å": 0, "conduction_spin_splitting_meV": 0, "conduction_spin_splitting_coefficient_α_eV_Å": 0}, "structure": {"cell": {"a": 8.245, "b": 9.477, "c": 5.752, "beta": 104.52}, "sites": [["B", "4e", 0, 0.0995, 0.25], ["S", "8f", 0.0636, 0.4195, 0.9196], ["F", "4e", 0, 0.9595, 0.25], ["F", "8f", 0.1411, 0.1671, 0.332]], "relaxed_in": "r²SCAN+rVV10", "starting_structure": "a calculated one from the Alexandria database"}, "ground_state": {"method": "r²SCAN+rVV10", "program": "dft", "energy_above_hull_meV_per_atom": 57, "magnetic_order": "none"}, "notes_on_the_results": {"notes": ["Without the coupling, neither edge is a threefold level that lies clear of the other bands, so no split-off energy is given.", "The remaining notes are on the crystal's structure and ground state.", "The crystal's relaxation moved far from the starting structure."]}, "run_times": {"this_property": ["r²SCAN single point, 2 runs (12 atoms): 6 s (40 k-points) and 13 s (200 k-points) on 4 vCPUs (AMD EPYC).", "r²SCAN single point with band energies (12 atoms, 40 k-points, bands at 91 k-points): 6 s on 16 vCPUs (AMD EPYC).", "r²SCAN single point with band energies (12 atoms, 40 k-points, bands at 5 k-points): 6 s on 4 vCPUs (AMD EPYC).", "r²SCAN+SOC single point with band energies (12 atoms, 40 k-points, with a search for the band edges over many further k-points): 5 s on 16 vCPUs (AMD EPYC).", "Together these used 4.6 vCPU-minutes."]}}